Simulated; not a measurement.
{"material": "amorphous Be₀.₇La₀.₃O₁.₁₅ on 4H-SiC", "family": "amorphous insulators on GaN and silicon carbide", "design": {"channel": "4H-SiC", "host": "Be", "guest": "La", "share": 0.3, "nitrogen": 0}, "what": "one periodic stack of amorphous Be₀.₇La₀.₃O₁.₁₅ and 4H-SiC(0001), with two interfaces", "formula": "Be37La16C120H24O73Si120", "method": "Quenched from the melt with the learned potential PET-MAD, and partly relaxed in r²SCAN with the channel's inner planes held. The barriers use this stack's line-up, HSE06 edges for the channel, and dielectric-dependent PBE0 edges for the vibrating glass. The channel is two mirrored halves, whose backs are capped with hydrogen and face each other across a gap.", "check_against_measurements": {"summary": "Barriers for holes were compared with 18 photoemission values from three groups, mostly of simple oxides on GaN. A change of insulator within one group's values was 0.63 eV off, against 1.03 eV for predicting no change, but among the metal oxides alone it was hardly better than predicting no change. Barriers for electrons failed the same check (1.6 eV off, no better than no change), and oxynitrides, the interface's own dipole and the other properties are unchecked.", "properties": {"barrier for holes": {"bar": "missed, with an error in a change of 0.63 eV, where 0.5 was allowed and predicting no change gives 1.03", "least_change_taken_as_resolved": "0.65 eV"}}, "failed": {"barrier for electrons": "an error in a change of 1.63 eV, against a bar of 0.50 and 1.60 for predicting no change"}}, "known_limit": "Against 12 measured cases on GaN and SiC, ten of this method's conduction edges were within about 0.8 eV, as often high as low. MgO's was about 3 eV too low, and that of an oxide of Al and Ti 1.5 eV too high. So a change in the barrier for electrons between insulators was no better than predicting none.", "caveats": ["By our own rule, a cell is partly crystallised if its cations' strongest Bragg peak is over half a perfect crystal's. Glassy ones have 0.15 to 0.4 of it, and some lie between.", "The hybrid's gaps of these glasses can miss those of real films by about 2 eV either way. Silica's is 9.9 eV against a measured 8.9 (Afanas'ev and Stesmans, 2000), and MgO's barriers on GaN are 2.3 eV for holes and 0.1 for electrons, against a measured 1.2 and 2.8 (Supardan and colleagues, 2019)."], "quench_ps": 14.4, "partly_crystallised": false, "strongest_bragg_peak_of_the_cations": 0.134, "barriers_ev": {"electrons": 1.783, "holes": 1.659}, "r2scan_gap_at_one_k_point_ev": 2.861, "largest_force_left_ev_angstrom": 0.047, "structure_from_learned_potential": {"lattice_angstrom": [[9.228, 5.328, 0.0], [-9.228, 5.328, 0.0], [0.0, 0.0, 44.497]], "sites_fractional": [["Si", 0.9977, 0.4991, 0.6143], ["Si", 0.1634, 0.8347, 0.6164], ["Si", 0.9977, 0.9983, 0.6148], ["Si", 0.1679, 0.3348, 0.6142], ["Si", 0.3397, 0.6739, 0.6171], ["Si", 0.3293, 0.168, 0.6142], ["Si", 0.5032, 0.5039, 0.6167], ["Si", 0.6697, 0.8417, 0.615], ["Si", 0.5013, 0.0018, 0.6165], ["Si", 0.6659, 0.3322, 0.6146], ["Si", 0.8295, 0.6626, 0.6157], ["Si", 0.8407, 0.17, 0.6166], ["C", 0.1682, 0.6685, 0.6032], ["C", 0.3331, 0.0013, 0.6024], ["C", 0.1634, 0.1661, 0.6007], ["C", 0.3359, 0.5034, 0.6027], ["C", 0.5016, 0.8369, 0.6011], ["C", 0.4994, 0.3349, 0.6018], ["C", 0.6675, 0.6708, 0.6022], ["C", 0.836, 0.004, 0.601], ["C", 0.6701, 0.1669, 0.6025], ["C", 0.8323, 0.5, 0.6006], ["C", 0.9966, 0.8311, 0.6016], ["C", 0.0022, 0.3356, 0.601], ["Si", 0.1673, 0.6673, 0.5598], ["Si", 0.3333, 0.9999, 0.5595], ["Si", 0.1657, 0.1663, 0.5586], ["Si", 0.3342, 0.5011, 0.5596], ["Si", 0.5001, 0.8339, 0.5591], ["Si", 0.4999, 0.3339, 0.5592], ["Si", 0.6668, 0.6675, 0.5594], ["Si", 0.8336, 0.0008, 0.5589], ["Si", 0.6674, 0.1663, 0.5596], ["Si", 0.8331, 0.5002, 0.5587], ["Si", 0.9991, 0.8326, 0.5592], ["Si", 0.9999, 0.3333, 0.5588], ["C", 0.1667, 0.5, 0.5453], ["C", 0.3333, 0.8333, 0.5453], ["C", 0.1667, 1.0, 0.5453], ["C", 0.3333, 0.3333, 0.5453], ["C", 0.5, 0.6667, 0.5453], ["C", 0.5, 0.1667, 0.5453], ["C", 0.6667, 0.5, 0.5453], ["C", 0.8333, 0.8333, 0.5453], ["C", 0.6667, 1.0, 0.5453], ["C", 0.8333, 0.3333, 0.5453], ["C", 0.0, 0.6667, 0.5453], ["C", 0.0, 0.1667, 0.5453], ["Si", 0.1667, 0.5, 0.5027], ["Si", 0.3333, 0.8333, 0.5027], ["Si", 0.1667, 1.0, 0.5027], ["Si", 0.3333, 0.3333, 0.5027], ["Si", 0.5, 0.6667, 0.5027], ["Si", 0.5, 0.1667, 0.5027], ["Si", 0.6667, 0.5, 0.5027], ["Si", 0.8333, 0.8333, 0.5027], ["Si", 0.6667, 1.0, 0.5027], ["Si", 0.8333, 0.3333, 0.5027], ["Si", 0.0, 0.6667, 0.5027], ["Si", 0.0, 0.1667, 0.5027], ["C", 0.1667, 0.6667, 0.4885], ["C", 0.3333, 0.0, 0.4885], ["C", 0.1667, 0.1667, 0.4885], ["C", 0.3333, 0.5, 0.4885], ["C", 0.5, 0.8333, 0.4885], ["C", 0.5, 0.3333, 0.4885], ["C", 0.6667, 0.6667, 0.4885], ["C", 0.8333, 0.0, 0.4885], ["C", 0.6667, 0.1667, 0.4885], ["C", 0.8333, 0.5, 0.4885], ["C", 0.0, 0.8333, 0.4885], ["C", 0.0, 0.3333, 0.4885], ["Si", 0.1667, 0.6667, 0.4461], ["Si", 0.3333, 0.0, 0.4461], ["Si", 0.1667, 0.1667, 0.4461], ["Si", 0.3333, 0.5, 0.4461], ["Si", 0.5, 0.8333, 0.4461], ["Si", 0.5, 0.3333, 0.4461], ["Si", 0.6667, 0.6667, 0.4461], ["Si", 0.8333, 0.0, 0.4461], ["Si", 0.6667, 0.1667, 0.4461], ["Si", 0.8333, 0.5, 0.4461], ["Si", 0.0, 0.8333, 0.4461], ["Si", 0.0, 0.3333, 0.4461], ["C", 1.0, 0.5, 0.4321], ["C", 0.1667, 0.8333, 0.4321], ["C", 0.0, 0.0, 0.4321], ["C", 0.1667, 0.3333, 0.4321], ["C", 0.3333, 0.6667, 0.4321], ["C", 0.3333, 0.1667, 0.4321], ["C", 0.5, 0.5, 0.4321], ["C", 0.6667, 0.8333, 0.4321], ["C", 0.5, 1.0, 0.4321], ["C", 0.6667, 0.3333, 0.4321], ["C", 0.8333, 0.6667, 0.4321], ["C", 0.8333, 0.1667, 0.4321], ["Si", 1.0, 0.5, 0.3895], ["Si", 0.1667, 0.8333, 0.3895], ["Si", 0.0, 0.0, 0.3895], ["Si", 0.1667, 0.3333, 0.3895], ["Si", 0.3333, 0.6667, 0.3895], ["Si", 0.3333, 0.1667, 0.3895], ["Si", 0.5, 0.5, 0.3895], ["Si", 0.6667, 0.8333, 0.3895], ["Si", 0.5, 1.0, 0.3895], ["Si", 0.6667, 0.3333, 0.3895], ["Si", 0.8333, 0.6667, 0.3895], ["Si", 0.8333, 0.1667, 0.3895], ["C", 0.1667, 0.6667, 0.3754], ["C", 0.3333, 0.0, 0.3754], ["C", 0.1667, 0.1667, 0.3754], ["C", 0.3333, 0.5, 0.3754], ["C", 0.5, 0.8333, 0.3754], ["C", 0.5, 0.3333, 0.3754], ["C", 0.6667, 0.6667, 0.3754], ["C", 0.8333, 0.0, 0.3754], ["C", 0.6667, 0.1667, 0.3754], ["C", 0.8333, 0.5, 0.3754], ["C", 0.0, 0.8333, 0.3754], ["C", 0.0, 0.3333, 0.3754], ["H", 0.1667, 0.6667, 0.3513], ["H", 0.3333, 0.0, 0.3513], ["H", 0.1667, 0.1667, 0.3513], ["H", 0.3333, 0.5, 0.3513], ["H", 0.5, 0.8333, 0.3513], ["H", 0.5, 0.3333, 0.3513], ["H", 0.6667, 0.6667, 0.3513], ["H", 0.8333, 0.0, 0.3513], ["H", 0.6667, 0.1667, 0.3513], ["H", 0.8333, 0.5, 0.3513], ["H", 0.0, 0.8333, 0.3513], ["H", 0.0, 0.3333, 0.3513], ["Si", 0.999, 0.4982, 0.9996], ["Si", 0.1677, 0.8367, 0.9997], ["Si", 0.9962, 0.9971, 0.0015], ["Si", 0.1627, 0.332, 0.0006], ["Si", 0.3331, 0.667, 0.9988], ["Si", 0.3268, 0.1653, 0.9994], ["Si", 0.496, 0.502, 0.9991], ["Si", 0.6709, 0.8388, 0.9995], ["Si", 0.4971, 0.0017, 0.0001], ["Si", 0.6666, 0.3391, 0.0006], ["Si", 0.8322, 0.6689, 0.0005], ["Si", 0.8338, 0.1687, 0.0013], ["C", 0.1665, 0.6684, 0.0125], ["C", 0.332, 0.0016, 0.0145], ["C", 0.1628, 0.1655, 0.0145], ["C", 0.3304, 0.5001, 0.0141], ["C", 0.5012, 0.8353, 0.0129], ["C", 0.4961, 0.3338, 0.013], ["C", 0.6653, 0.669, 0.0135], ["C", 0.8331, 0.0022, 0.015], ["C", 0.6653, 0.1689, 0.0134], ["C", 0.8346, 0.5035, 0.0142], ["C", 0.9999, 0.8323, 0.0146], ["C", 0.9981, 0.334, 0.0151], ["Si", 0.1667, 0.667, 0.056], ["Si", 0.333, 0.0003, 0.0567], ["Si", 0.1661, 0.1666, 0.0568], ["Si", 0.3328, 0.5001, 0.0564], ["Si", 0.5003, 0.8334, 0.0561], ["Si", 0.4988, 0.3333, 0.0562], ["Si", 0.6661, 0.6671, 0.0564], ["Si", 0.8334, 0.0004, 0.0571], ["Si", 0.6662, 0.167, 0.0565], ["Si", 0.8339, 0.5009, 0.0567], ["Si", 0.0003, 0.8328, 0.0569], ["Si", 0.9998, 0.3336, 0.057], ["C", 0.1667, 0.5, 0.0706], ["C", 0.3333, 0.8333, 0.0706], ["C", 0.1667, 1.0, 0.0706], ["C", 0.3333, 0.3333, 0.0706], ["C", 0.5, 0.6667, 0.0706], ["C", 0.5, 0.1667, 0.0706], ["C", 0.6667, 0.5, 0.0706], ["C", 0.8333, 0.8333, 0.0706], ["C", 0.6667, 1.0, 0.0706], ["C", 0.8333, 0.3333, 0.0706], ["C", 0.0, 0.6667, 0.0706], ["C", 0.0, 0.1667, 0.0706], ["Si", 0.1667, 0.5, 0.1132], ["Si", 0.3333, 0.8333, 0.1132], ["Si", 0.1667, 1.0, 0.1132], ["Si", 0.3333, 0.3333, 0.1132], ["Si", 0.5, 0.6667, 0.1132], ["Si", 0.5, 0.1667, 0.1132], ["Si", 0.6667, 0.5, 0.1132], ["Si", 0.8333, 0.8333, 0.1132], ["Si", 0.6667, 1.0, 0.1132], ["Si", 0.8333, 0.3333, 0.1132], ["Si", 0.0, 0.6667, 0.1132], ["Si", 0.0, 0.1667, 0.1132], ["C", 0.1667, 0.6667, 0.1273], ["C", 0.3333, 0.0, 0.1273], ["C", 0.1667, 0.1667, 0.1273], ["C", 0.3333, 0.5, 0.1273], ["C", 0.5, 0.8333, 0.1273], ["C", 0.5, 0.3333, 0.1273], ["C", 0.6667, 0.6667, 0.1273], ["C", 0.8333, 0.0, 0.1273], ["C", 0.6667, 0.1667, 0.1273], ["C", 0.8333, 0.5, 0.1273], ["C", 0.0, 0.8333, 0.1273], ["C", 0.0, 0.3333, 0.1273], ["Si", 0.1667, 0.6667, 0.1698], ["Si", 0.3333, 0.0, 0.1698], ["Si", 0.1667, 0.1667, 0.1698], ["Si", 0.3333, 0.5, 0.1698], ["Si", 0.5, 0.8333, 0.1698], ["Si", 0.5, 0.3333, 0.1698], ["Si", 0.6667, 0.6667, 0.1698], ["Si", 0.8333, 0.0, 0.1698], ["Si", 0.6667, 0.1667, 0.1698], ["Si", 0.8333, 0.5, 0.1698], ["Si", 0.0, 0.8333, 0.1698], ["Si", 0.0, 0.3333, 0.1698], ["C", 1.0, 0.5, 0.1838], ["C", 0.1667, 0.8333, 0.1838], ["C", 0.0, 0.0, 0.1838], ["C", 0.1667, 0.3333, 0.1838], ["C", 0.3333, 0.6667, 0.1838], ["C", 0.3333, 0.1667, 0.1838], ["C", 0.5, 0.5, 0.1838], ["C", 0.6667, 0.8333, 0.1838], ["C", 0.5, 1.0, 0.1838], ["C", 0.6667, 0.3333, 0.1838], ["C", 0.8333, 0.6667, 0.1838], ["C", 0.8333, 0.1667, 0.1838], ["Si", 1.0, 0.5, 0.2263], ["Si", 0.1667, 0.8333, 0.2263], ["Si", 0.0, 0.0, 0.2263], ["Si", 0.1667, 0.3333, 0.2263], ["Si", 0.3333, 0.6667, 0.2263], ["Si", 0.3333, 0.1667, 0.2263], ["Si", 0.5, 0.5, 0.2263], ["Si", 0.6667, 0.8333, 0.2263], ["Si", 0.5, 1.0, 0.2263], ["Si", 0.6667, 0.3333, 0.2263], ["Si", 0.8333, 0.6667, 0.2263], ["Si", 0.8333, 0.1667, 0.2263], ["C", 0.1667, 0.6667, 0.2405], ["C", 0.3333, 0.0, 0.2405], ["C", 0.1667, 0.1667, 0.2405], ["C", 0.3333, 0.5, 0.2405], ["C", 0.5, 0.8333, 0.2405], ["C", 0.5, 0.3333, 0.2405], ["C", 0.6667, 0.6667, 0.2405], ["C", 0.8333, 0.0, 0.2405], ["C", 0.6667, 0.1667, 0.2405], ["C", 0.8333, 0.5, 0.2405], ["C", 0.0, 0.8333, 0.2405], ["C", 0.0, 0.3333, 0.2405], ["H", 0.1667, 0.6667, 0.2646], ["H", 0.3333, 0.0, 0.2646], ["H", 0.1667, 0.1667, 0.2646], ["H", 0.3333, 0.5, 0.2646], ["H", 0.5, 0.8333, 0.2646], ["H", 0.5, 0.3333, 0.2646], ["H", 0.6667, 0.6667, 0.2646], ["H", 0.8333, 0.0, 0.2646], ["H", 0.6667, 0.1667, 0.2646], ["H", 0.8333, 0.5, 0.2646], ["H", 0.0, 0.8333, 0.2646], ["H", 0.0, 0.3333, 0.2646], ["O", 0.1416, 0.8378, 0.6526], ["O", 0.679, 0.8722, 0.6517], ["O", 0.9502, 0.4127, 0.796], ["O", 0.8269, 0.8389, 0.9113], ["O", 0.0791, 0.4154, 0.6972], ["Be", 0.4507, 0.8782, 0.7244], ["La", 0.6422, 0.5695, 0.8936], ["Be", 0.3914, 0.657, 0.8938], ["O", 0.5383, 0.8406, 0.7004], ["O", 0.218, 0.3596, 0.7963], ["O", 0.7954, 0.8117, 0.7628], ["O", 0.5277, 0.3829, 0.8505], ["Be", 0.8547, 0.2424, 0.7889], ["Be", 0.0011, 0.3273, 0.9512], ["O", 0.0983, 0.263, 0.7417], ["O", 0.1431, 0.3247, 0.9641], ["O", 0.8691, 0.8556, 0.8191], ["Be", 0.015, 0.3268, 0.7255], ["O", 0.1662, 0.3198, 0.86], ["O", 0.3675, 0.7004, 0.6535], ["O", 0.8334, 0.9736, 0.7017], ["O", 0.5988, 0.1904, 0.8695], ["Be", 0.8487, 0.012, 0.6679], ["O", 0.4854, 0.0014, 0.9632], ["La", 0.3681, 0.5597, 0.6994], ["O", 0.4947, 0.4145, 0.7944], ["O", 0.1299, 0.0277, 0.918], ["O", 0.1811, 0.8608, 0.962], ["La", 0.0783, 0.6626, 0.699], ["O", 0.4859, 0.5111, 0.9627], ["Be", 0.6834, 0.8337, 0.7015], ["Be", 0.9942, 0.9193, 0.8966], ["Be", 0.3514, 0.3688, 0.7768], ["O", 0.2102, 0.7305, 0.7835], ["Be", 0.1831, 0.8468, 0.806], ["O", 0.974, 0.4747, 0.6511], ["O", 0.4804, 0.8051, 0.8286], ["Be", 0.477, 0.2477, 0.8729], ["La", 0.2013, 0.1581, 0.8311], ["O", 0.3932, 0.4607, 0.7446], ["Be", 0.7792, 0.3678, 0.7244], ["O", 0.0767, 0.8239, 0.8874], ["Be", 0.0837, 0.2655, 0.7771], ["La", 0.4645, 0.1157, 0.7701], ["Be", 0.1451, 0.0008, 0.9516], ["O", 0.293, 0.2756, 0.7], ["Be", 0.782, 0.5132, 0.9487], ["O", 0.1237, 0.75, 0.835], ["O", 0.0051, 0.0197, 0.8668], ["Be", 0.4041, 0.5796, 0.9476], ["Be", 0.5296, 0.4834, 0.8258], ["O", 0.692, 0.1663, 0.7976], ["Be", 0.7584, 0.0189, 0.9461], ["O", 0.7896, 0.6081, 0.7989], ["Be", 0.8735, 0.9292, 0.8479], ["La", 0.6559, 0.5521, 0.7523], ["O", 0.672, 0.336, 0.6512], ["Be", 0.9436, 0.4577, 0.7638], ["La", 0.0054, 0.9904, 0.7388], ["O", 0.6795, 0.3647, 0.9643], ["O", 0.017, 0.3379, 0.9165], ["O", 0.8403, 0.1684, 0.9638], ["Be", 0.3374, 0.9292, 0.9459], ["La", 0.608, 0.1942, 0.9227], ["O", 0.9868, 0.9874, 0.6523], ["O", 0.2856, 0.1956, 0.7602], ["Be", 0.8386, 0.8323, 0.9476], ["Be", 0.5807, 0.7762, 0.8507], ["O", 0.9328, 0.1505, 0.7894], ["Be", 0.3252, 0.7566, 0.7605], ["O", 0.8826, 0.3249, 0.7416], ["O", 0.9633, 0.4378, 0.8605], ["O", 0.5031, 0.9958, 0.6532], ["O", 0.5177, 0.5164, 0.6535], ["La", 0.0573, 0.5804, 0.9103], ["Be", 0.2423, 0.253, 0.6681], ["O", 0.4204, 0.0089, 0.7201], ["O", 0.2685, 0.6665, 0.8786], ["Be", 0.0172, 0.345, 0.6662], ["O", 0.5519, 0.7588, 0.8865], ["Be", 0.7081, 0.8943, 0.8949], ["O", 0.7392, 0.9372, 0.8562], ["O", 0.6486, 0.6687, 0.701], ["O", 0.3162, 0.0046, 0.8122], ["O", 0.8767, 0.1756, 0.6536], ["O", 0.9683, 0.5975, 0.7496], ["Be", 0.5169, 0.8605, 0.6659], ["Be", 0.0597, 0.9057, 0.6696], ["La", 0.6797, 0.9259, 0.7946], ["O", 0.707, 0.8643, 0.9623], ["O", 0.0553, 0.8736, 0.7026], ["O", 0.3777, 0.5375, 0.9144], ["O", 0.9878, 0.9682, 0.9647], ["Be", 0.7727, 0.6849, 0.8289], ["O", 0.8255, 0.6704, 0.9626], ["Be", 0.225, 0.9847, 0.8975], ["O", 0.2882, 0.7073, 0.727], ["La", 0.3916, 0.9274, 0.8572], ["La", 0.257, 0.2863, 0.9175], ["O", 0.3387, 0.6644, 0.9621], ["La", 0.4802, 0.1876, 0.6894], ["Be", 0.2691, 0.2924, 0.7344], ["O", 0.1652, 0.3306, 0.6516], ["O", 0.3109, 0.1745, 0.6506], ["O", 0.8052, 0.5003, 0.9156], ["Be", 0.8134, 0.4676, 0.6645], ["O", 0.4867, 0.88, 0.761], ["O", 0.8098, 0.6309, 0.6529], ["Be", 0.0692, 0.7166, 0.7702], ["O", 0.8268, 0.4738, 0.6983], ["O", 0.9917, 0.474, 0.963], ["Be", 0.6667, 0.6136, 0.6703], ["O", 0.6057, 0.6458, 0.8368], ["La", 0.9217, 0.2053, 0.875], ["Be", 0.0116, 0.742, 0.8576], ["La", 0.1776, 0.5394, 0.8307], ["O", 0.0567, 0.8462, 0.7809], ["O", 0.3106, 0.11, 0.8708], ["O", 0.3525, 0.9653, 0.9126], ["O", 0.8408, 0.642, 0.8565], ["O", 0.4899, 0.3184, 0.9065], ["O", 0.2955, 0.1452, 0.9631], ["Be", 0.8883, 0.7835, 0.7897], ["O", 0.7297, 0.0323, 0.9131], ["La", 0.7634, 0.4, 0.8326], ["O", 0.623, 0.3162, 0.7357]]}, "structure_after_r2scan": {"lattice_angstrom": [[9.228, 5.328, 0.0], [-9.228, 5.328, 0.0], [0.0, 0.0, 44.497]], "sites_fractional": [["Si", 0.9975, 0.4971, 0.6145], ["Si", 0.1632, 0.8327, 0.6164], ["Si", 0.9978, 0.9964, 0.6148], ["Si", 0.1684, 0.333, 0.6143], ["Si", 0.3389, 0.6716, 0.6171], ["Si", 0.3296, 0.1662, 0.6142], ["Si", 0.5029, 0.5019, 0.6168], ["Si", 0.6693, 0.8392, 0.6151], ["Si", 0.5008, 0.9995, 0.6166], ["Si", 0.6655, 0.3302, 0.6148], ["Si", 0.8296, 0.6608, 0.6158], ["Si", 0.8401, 0.1677, 0.6167], ["C", 0.1676, 0.6667, 0.6032], ["C", 0.3329, 0.9994, 0.6024], ["C", 0.1635, 0.1646, 0.6007], ["C", 0.3357, 0.5018, 0.6027], ["C", 0.5013, 0.8349, 0.6011], ["C", 0.4995, 0.3333, 0.6018], ["C", 0.6674, 0.669, 0.6022], ["C", 0.8358, 0.0019, 0.601], ["C", 0.6696, 0.1651, 0.6026], ["C", 0.8321, 0.4981, 0.6007], ["C", 0.9966, 0.8295, 0.6016], ["C", 0.0023, 0.3339, 0.6011], ["Si", 0.1671, 0.6668, 0.5599], ["Si", 0.3333, 0.9996, 0.5596], ["Si", 0.1656, 0.166, 0.5587], ["Si", 0.3341, 0.5008, 0.5597], ["Si", 0.5001, 0.8336, 0.5592], ["Si", 0.5, 0.3336, 0.5593], ["Si", 0.6668, 0.6672, 0.5595], ["Si", 0.8337, 0.0005, 0.559], ["Si", 0.6674, 0.1659, 0.5597], ["Si", 0.8331, 0.4998, 0.5589], ["Si", 0.9989, 0.8323, 0.5593], ["Si", 0.0, 0.333, 0.559], ["C", 0.1667, 0.5, 0.5453], ["C", 0.3333, 0.8333, 0.5453], ["C", 0.1667, 1.0, 0.5453], ["C", 0.3333, 0.3333, 0.5453], ["C", 0.5, 0.6667, 0.5453], ["C", 0.5, 0.1667, 0.5453], ["C", 0.6667, 0.5, 0.5453], ["C", 0.8333, 0.8333, 0.5453], ["C", 0.6667, 1.0, 0.5453], ["C", 0.8333, 0.3333, 0.5453], ["C", 0.0, 0.6667, 0.5453], ["C", 0.0, 0.1667, 0.5453], ["Si", 0.1667, 0.5, 0.5027], ["Si", 0.3333, 0.8333, 0.5027], ["Si", 0.1667, 1.0, 0.5027], ["Si", 0.3333, 0.3333, 0.5027], ["Si", 0.5, 0.6667, 0.5027], ["Si", 0.5, 0.1667, 0.5027], ["Si", 0.6667, 0.5, 0.5027], ["Si", 0.8333, 0.8333, 0.5027], ["Si", 0.6667, 1.0, 0.5027], ["Si", 0.8333, 0.3333, 0.5027], ["Si", 0.0, 0.6667, 0.5027], ["Si", 0.0, 0.1667, 0.5027], ["C", 0.1667, 0.6667, 0.4885], ["C", 0.3333, 0.0, 0.4885], ["C", 0.1667, 0.1667, 0.4885], ["C", 0.3333, 0.5, 0.4885], ["C", 0.5, 0.8333, 0.4885], ["C", 0.5, 0.3333, 0.4885], ["C", 0.6667, 0.6667, 0.4885], ["C", 0.8333, 0.0, 0.4885], ["C", 0.6667, 0.1667, 0.4885], ["C", 0.8333, 0.5, 0.4885], ["C", 0.0, 0.8333, 0.4885], ["C", 0.0, 0.3333, 0.4885], ["Si", 0.1667, 0.6667, 0.4461], ["Si", 0.3333, 0.0, 0.4461], ["Si", 0.1667, 0.1667, 0.4461], ["Si", 0.3333, 0.5, 0.4461], ["Si", 0.5, 0.8333, 0.4461], ["Si", 0.5, 0.3333, 0.4461], ["Si", 0.6667, 0.6667, 0.4461], ["Si", 0.8333, 0.0, 0.4461], ["Si", 0.6667, 0.1667, 0.4461], ["Si", 0.8333, 0.5, 0.4461], ["Si", 0.0, 0.8333, 0.4461], ["Si", 0.0, 0.3333, 0.4461], ["C", 1.0, 0.5, 0.4321], ["C", 0.1667, 0.8333, 0.4321], ["C", 0.0, 0.0, 0.4321], ["C", 0.1667, 0.3333, 0.4321], ["C", 0.3333, 0.6667, 0.4321], ["C", 0.3333, 0.1667, 0.4321], ["C", 0.5, 0.5, 0.4321], ["C", 0.6667, 0.8333, 0.4321], ["C", 0.5, 1.0, 0.4321], ["C", 0.6667, 0.3333, 0.4321], ["C", 0.8333, 0.6667, 0.4321], ["C", 0.8333, 0.1667, 0.4321], ["Si", 1.0, 0.5, 0.3895], ["Si", 0.1667, 0.8333, 0.3895], ["Si", 0.0, 0.0, 0.3895], ["Si", 0.1667, 0.3333, 0.3895], ["Si", 0.3333, 0.6667, 0.3895], ["Si", 0.3333, 0.1667, 0.3895], ["Si", 0.5, 0.5, 0.3895], ["Si", 0.6667, 0.8333, 0.3895], ["Si", 0.5, 1.0, 0.3895], ["Si", 0.6667, 0.3333, 0.3895], ["Si", 0.8333, 0.6667, 0.3895], ["Si", 0.8333, 0.1667, 0.3895], ["C", 0.1667, 0.6667, 0.3754], ["C", 0.3333, 0.0, 0.3754], ["C", 0.1667, 0.1667, 0.3754], ["C", 0.3333, 0.5, 0.3754], ["C", 0.5, 0.8333, 0.3754], ["C", 0.5, 0.3333, 0.3754], ["C", 0.6667, 0.6667, 0.3754], ["C", 0.8333, 0.0, 0.3754], ["C", 0.6667, 0.1667, 0.3754], ["C", 0.8333, 0.5, 0.3754], ["C", 0.0, 0.8333, 0.3754], ["C", 0.0, 0.3333, 0.3754], ["H", 0.1667, 0.6667, 0.3513], ["H", 0.3333, 0.0, 0.3513], ["H", 0.1667, 0.1667, 0.3513], ["H", 0.3333, 0.5, 0.3513], ["H", 0.5, 0.8333, 0.3513], ["H", 0.5, 0.3333, 0.3513], ["H", 0.6667, 0.6667, 0.3513], ["H", 0.8333, 0.0, 0.3513], ["H", 0.6667, 0.1667, 0.3513], ["H", 0.8333, 0.5, 0.3513], ["H", 0.0, 0.8333, 0.3513], ["H", 0.0, 0.3333, 0.3513], ["Si", 0.9994, 0.4968, 0.9996], ["Si", 0.1686, 0.8355, 1.0], ["Si", 0.9972, 0.9959, 0.0015], ["Si", 0.1632, 0.3311, 0.0008], ["Si", 0.3341, 0.666, 0.999], ["Si", 0.3275, 0.1642, 0.9998], ["Si", 0.4961, 0.5001, 0.9995], ["Si", 0.6714, 0.8369, 0.9996], ["Si", 0.4978, 0.0005, 0.0004], ["Si", 0.6668, 0.3372, 0.0008], ["Si", 0.8325, 0.6668, 0.0006], ["Si", 0.8337, 0.167, 0.0015], ["C", 0.1668, 0.6669, 0.0126], ["C", 0.3328, 0.0007, 0.0148], ["C", 0.1633, 0.1648, 0.0146], ["C", 0.3307, 0.499, 0.0144], ["C", 0.502, 0.8343, 0.0131], ["C", 0.4968, 0.3326, 0.0132], ["C", 0.6658, 0.6673, 0.0136], ["C", 0.8337, 0.0009, 0.015], ["C", 0.6658, 0.1678, 0.0136], ["C", 0.8351, 0.502, 0.0143], ["C", 0.0002, 0.8309, 0.0146], ["C", 0.9983, 0.3328, 0.0152], ["Si", 0.1666, 0.6666, 0.0559], ["Si", 0.3331, 0.0001, 0.0567], ["Si", 0.166, 0.1663, 0.0567], ["Si", 0.3327, 0.4998, 0.0564], ["Si", 0.5005, 0.8332, 0.0561], ["Si", 0.4988, 0.3329, 0.0561], ["Si", 0.6662, 0.6668, 0.0563], ["Si", 0.8335, 0.0002, 0.057], ["Si", 0.6663, 0.1668, 0.0565], ["Si", 0.8341, 0.5007, 0.0566], ["Si", 0.0003, 0.8325, 0.0568], ["Si", 0.9997, 0.3333, 0.057], ["C", 0.1667, 0.5, 0.0706], ["C", 0.3333, 0.8333, 0.0706], ["C", 0.1667, 1.0, 0.0706], ["C", 0.3333, 0.3333, 0.0706], ["C", 0.5, 0.6667, 0.0706], ["C", 0.5, 0.1667, 0.0706], ["C", 0.6667, 0.5, 0.0706], ["C", 0.8333, 0.8333, 0.0706], ["C", 0.6667, 1.0, 0.0706], ["C", 0.8333, 0.3333, 0.0706], ["C", 0.0, 0.6667, 0.0706], ["C", 0.0, 0.1667, 0.0706], ["Si", 0.1667, 0.5, 0.1132], ["Si", 0.3333, 0.8333, 0.1132], ["Si", 0.1667, 1.0, 0.1132], ["Si", 0.3333, 0.3333, 0.1132], ["Si", 0.5, 0.6667, 0.1132], ["Si", 0.5, 0.1667, 0.1132], ["Si", 0.6667, 0.5, 0.1132], ["Si", 0.8333, 0.8333, 0.1132], ["Si", 0.6667, 1.0, 0.1132], ["Si", 0.8333, 0.3333, 0.1132], ["Si", 0.0, 0.6667, 0.1132], ["Si", 0.0, 0.1667, 0.1132], ["C", 0.1667, 0.6667, 0.1273], ["C", 0.3333, 0.0, 0.1273], ["C", 0.1667, 0.1667, 0.1273], ["C", 0.3333, 0.5, 0.1273], ["C", 0.5, 0.8333, 0.1273], ["C", 0.5, 0.3333, 0.1273], ["C", 0.6667, 0.6667, 0.1273], ["C", 0.8333, 0.0, 0.1273], ["C", 0.6667, 0.1667, 0.1273], ["C", 0.8333, 0.5, 0.1273], ["C", 0.0, 0.8333, 0.1273], ["C", 0.0, 0.3333, 0.1273], ["Si", 0.1667, 0.6667, 0.1698], ["Si", 0.3333, 0.0, 0.1698], ["Si", 0.1667, 0.1667, 0.1698], ["Si", 0.3333, 0.5, 0.1698], ["Si", 0.5, 0.8333, 0.1698], ["Si", 0.5, 0.3333, 0.1698], ["Si", 0.6667, 0.6667, 0.1698], ["Si", 0.8333, 0.0, 0.1698], ["Si", 0.6667, 0.1667, 0.1698], ["Si", 0.8333, 0.5, 0.1698], ["Si", 0.0, 0.8333, 0.1698], ["Si", 0.0, 0.3333, 0.1698], ["C", 1.0, 0.5, 0.1838], ["C", 0.1667, 0.8333, 0.1838], ["C", 0.0, 0.0, 0.1838], ["C", 0.1667, 0.3333, 0.1838], ["C", 0.3333, 0.6667, 0.1838], ["C", 0.3333, 0.1667, 0.1838], ["C", 0.5, 0.5, 0.1838], ["C", 0.6667, 0.8333, 0.1838], ["C", 0.5, 1.0, 0.1838], ["C", 0.6667, 0.3333, 0.1838], ["C", 0.8333, 0.6667, 0.1838], ["C", 0.8333, 0.1667, 0.1838], ["Si", 1.0, 0.5, 0.2263], ["Si", 0.1667, 0.8333, 0.2263], ["Si", 0.0, 0.0, 0.2263], ["Si", 0.1667, 0.3333, 0.2263], ["Si", 0.3333, 0.6667, 0.2263], ["Si", 0.3333, 0.1667, 0.2263], ["Si", 0.5, 0.5, 0.2263], ["Si", 0.6667, 0.8333, 0.2263], ["Si", 0.5, 1.0, 0.2263], ["Si", 0.6667, 0.3333, 0.2263], ["Si", 0.8333, 0.6667, 0.2263], ["Si", 0.8333, 0.1667, 0.2263], ["C", 0.1667, 0.6667, 0.2405], ["C", 0.3333, 0.0, 0.2405], ["C", 0.1667, 0.1667, 0.2405], ["C", 0.3333, 0.5, 0.2405], ["C", 0.5, 0.8333, 0.2405], ["C", 0.5, 0.3333, 0.2405], ["C", 0.6667, 0.6667, 0.2405], ["C", 0.8333, 0.0, 0.2405], ["C", 0.6667, 0.1667, 0.2405], ["C", 0.8333, 0.5, 0.2405], ["C", 0.0, 0.8333, 0.2405], ["C", 0.0, 0.3333, 0.2405], ["H", 0.1667, 0.6667, 0.2646], ["H", 0.3333, 0.0, 0.2646], ["H", 0.1667, 0.1667, 0.2646], ["H", 0.3333, 0.5, 0.2646], ["H", 0.5, 0.8333, 0.2646], ["H", 0.5, 0.3333, 0.2646], ["H", 0.6667, 0.6667, 0.2646], ["H", 0.8333, 0.0, 0.2646], ["H", 0.6667, 0.1667, 0.2646], ["H", 0.8333, 0.5, 0.2646], ["H", 0.0, 0.8333, 0.2646], ["H", 0.0, 0.3333, 0.2646], ["O", 0.1406, 0.8336, 0.6527], ["O", 0.6782, 0.8689, 0.6517], ["O", 0.9522, 0.4046, 0.7954], ["O", 0.8316, 0.8347, 0.9114], ["O", 0.0784, 0.4096, 0.6971], ["Be", 0.4485, 0.8678, 0.7241], ["La", 0.6468, 0.5653, 0.893], ["Be", 0.3948, 0.6526, 0.8936], ["O", 0.5374, 0.8338, 0.7001], ["O", 0.2186, 0.3557, 0.7961], ["O", 0.7962, 0.8051, 0.7629], ["O", 0.5283, 0.3751, 0.8505], ["Be", 0.8536, 0.2349, 0.788], ["Be", 0.001, 0.3246, 0.9514], ["O", 0.0988, 0.2589, 0.7417], ["O", 0.1436, 0.3241, 0.9643], ["O", 0.871, 0.8475, 0.819], ["Be", 0.0137, 0.3194, 0.7252], ["O", 0.173, 0.3183, 0.8604], ["O", 0.3651, 0.6964, 0.6536], ["O", 0.8323, 0.9699, 0.7016], ["O", 0.6045, 0.1873, 0.87], ["Be", 0.8478, 0.008, 0.6677], ["O", 0.4878, 0.0003, 0.9635], ["La", 0.3682, 0.5515, 0.6984], ["O", 0.4947, 0.4108, 0.7945], ["O", 0.1332, 0.0227, 0.918], ["O", 0.184, 0.86, 0.9624], ["La", 0.0788, 0.6578, 0.6983], ["O", 0.4839, 0.5064, 0.9631], ["Be", 0.6831, 0.8284, 0.7013], ["Be", 0.9987, 0.9142, 0.8964], ["Be", 0.3523, 0.3649, 0.7766], ["O", 0.2116, 0.7244, 0.7833], ["Be", 0.185, 0.8406, 0.8057], ["O", 0.9732, 0.4711, 0.6513], ["O", 0.4864, 0.8, 0.8288], ["Be", 0.4823, 0.2429, 0.8734], ["La", 0.2147, 0.1608, 0.8315], ["O", 0.3936, 0.4552, 0.7443], ["Be", 0.7782, 0.361, 0.724], ["O", 0.0805, 0.8189, 0.8874], ["Be", 0.0836, 0.2602, 0.777], ["La", 0.4626, 0.105, 0.7692], ["Be", 0.147, 0.997, 0.9518], ["O", 0.2887, 0.2665, 0.7], ["Be", 0.7863, 0.5085, 0.949], ["O", 0.1275, 0.7452, 0.835], ["O", 0.0112, 0.0144, 0.8664], ["Be", 0.4049, 0.5777, 0.9479], ["Be", 0.5329, 0.4783, 0.8259], ["O", 0.6913, 0.1608, 0.7972], ["Be", 0.7622, 0.0153, 0.9462], ["O", 0.79, 0.6002, 0.7989], ["Be", 0.8794, 0.9253, 0.8474], ["La", 0.6571, 0.5458, 0.752], ["O", 0.6707, 0.3328, 0.6515], ["Be", 0.9451, 0.4507, 0.7633], ["La", 0.0057, 0.9862, 0.7388], ["O", 0.6804, 0.3609, 0.9645], ["O", 0.013, 0.33, 0.9167], ["O", 0.8404, 0.1656, 0.9639], ["Be", 0.3402, 0.9237, 0.9461], ["La", 0.6144, 0.1907, 0.923], ["O", 0.9861, 0.9836, 0.6524], ["O", 0.285, 0.1905, 0.7604], ["Be", 0.8413, 0.828, 0.9476], ["Be", 0.5862, 0.7713, 0.851], ["O", 0.9318, 0.1425, 0.7888], ["Be", 0.3251, 0.7468, 0.7603], ["O", 0.8808, 0.3169, 0.7413], ["O", 0.9646, 0.4296, 0.8601], ["O", 0.502, 0.9915, 0.6534], ["O", 0.517, 0.5133, 0.6537], ["La", 0.0571, 0.572, 0.909], ["Be", 0.2399, 0.2458, 0.668], ["O", 0.4167, 0.9981, 0.7201], ["O", 0.272, 0.6613, 0.8782], ["Be", 0.0168, 0.3402, 0.666], ["O", 0.5561, 0.7541, 0.8868], ["Be", 0.7126, 0.8895, 0.8949], ["O", 0.745, 0.9316, 0.8565], ["O", 0.6498, 0.664, 0.7011], ["O", 0.3185, 0.9987, 0.8121], ["O", 0.8765, 0.1721, 0.6537], ["O", 0.9687, 0.5904, 0.7493], ["Be", 0.5158, 0.8553, 0.6657], ["Be", 0.0557, 0.8986, 0.6694], ["La", 0.6814, 0.9184, 0.7943], ["O", 0.7095, 0.8611, 0.9625], ["O", 0.0521, 0.8673, 0.7026], ["O", 0.3784, 0.5337, 0.9147], ["O", 0.9897, 0.9661, 0.9648], ["Be", 0.7766, 0.6781, 0.8291], ["O", 0.8274, 0.6663, 0.9627], ["Be", 0.2294, 0.98, 0.8978], ["O", 0.287, 0.6987, 0.7267], ["La", 0.3926, 0.9202, 0.8571], ["La", 0.2639, 0.2828, 0.919], ["O", 0.3415, 0.6642, 0.9624], ["La", 0.4775, 0.177, 0.6889], ["Be", 0.2684, 0.2866, 0.7343], ["O", 0.1656, 0.3271, 0.6518], ["O", 0.3111, 0.1703, 0.6506], ["O", 0.8066, 0.4942, 0.9158], ["Be", 0.8134, 0.4622, 0.6647], ["O", 0.4871, 0.8694, 0.7606], ["O", 0.8101, 0.6292, 0.6529], ["Be", 0.0702, 0.7095, 0.7698], ["O", 0.827, 0.4702, 0.6985], ["O", 0.9913, 0.4718, 0.963], ["Be", 0.6672, 0.6097, 0.6702], ["O", 0.6106, 0.6399, 0.8376], ["La", 0.927, 0.1983, 0.8749], ["Be", 0.0157, 0.738, 0.8575], ["La", 0.1804, 0.5322, 0.83], ["O", 0.0576, 0.8387, 0.7808], ["O", 0.316, 0.1053, 0.8715], ["O", 0.3556, 0.9587, 0.9129], ["O", 0.8455, 0.6357, 0.8566], ["O", 0.4948, 0.3151, 0.9069], ["O", 0.2959, 0.1435, 0.9635], ["Be", 0.8893, 0.776, 0.7894], ["O", 0.7348, 0.0275, 0.9132], ["La", 0.7643, 0.3907, 0.832], ["O", 0.6215, 0.308, 0.735]]}, "definitions": "The barrier for holes is the channel's valence edge less the insulator's, and that for electrons is the insulator's conduction edge less the channel's. By our own rule, the glass's valence edge passes over one filled level for every 20 anions, which in oxides usually puts it 0.2 to 0.7 eV under the highest, and with nitrogen can put it further. Its conduction edge passes over up to as many empty levels that are spread over fewer than ten atoms.", "run_times": ["r²SCAN and HSE06 on the channel's crystal (8 atoms): 8 s on 16 vCPUs (Intel Xeon).", "melt, quench and vibrations of the glass with PET-MAD, 6 runs (129 atoms): 2,774 to 3,009 s each on 4 vCPUs (AMD EPYC).", "r²SCAN relaxation of the glass in the DFT code, 6 runs (129 atoms): 213 to 464 s each on 16 vCPUs (AMD EPYC, Intel Xeon).", "levels of the glass in the DFT code, once with HSE06 and twice with dielectric-dependent PBE0, 6 runs (129 atoms): 229 to 921 s each on 16 vCPUs (AMD EPYC, Intel Xeon).", "melt and quench of the insulator on the channel with PET-MAD, 10 runs (294 atoms): 1,230 to 1,752 s each on 16 vCPUs (AMD EPYC, Intel Xeon).", "r²SCAN relaxation of the stack in the DFT code, 10 runs (390 atoms): 127 to 499 s each on 16 vCPUs (AMD EPYC, Intel Xeon)."]}